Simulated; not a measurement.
{"formula": "Sc5Hf3N8", "space_group": "R-3m", "property": "shifts of the vibrations at Γ with pressure", "method": {"name": "harmonic modes at Γ, from force constants by perturbation theory in r²SCAN, in cells with 2% less and more volume, with the shape and atoms relaxed", "program": "The DFT code, with our own scripts for the modes and their slopes", "known_error": "In our only test on a metal, Sb, the slope was nearly twice the measured one, while in 14 insulators without moments, half of 62 measured slopes, all under 10 cm⁻¹ per GPa, were met within 0.4."}, "notes": ["A Grüneisen parameter is −d ln ν/d ln V, and a slope is that times the frequency over the bulk modulus, both at zero pressure and 0 K.", "In our tests, two codes' Grüneisen parameters differed by up to 0.15 for lines above 170 cm⁻¹, and mostly by up to 0.4 for those from 90 to 150, and none under 90 was compared. For a line near 90 cm⁻¹ that pressure softens fast, they were −5.9 and −4.4.", "In our tests on 20 non-magnetic metals in r²SCAN, 1.5 times the k-points along each axis changed the highest line's Grüneisen parameter by 3% or less in 18, and by 10 and 14% in the other two.", "The k-points can move a metal's low modes far: in our tests a denser mesh raised one by half in one metal, and made a large imaginary one real in another.", "The values leave out spin–orbit coupling."], "caution": "Some of these results are doubtful; see the notes after them.", "structure": {"cell": {"a": 6.371, "c": 15.608}, "sites": [["Sc", "3a", 0, 0, 0], ["Sc", "3b", 0, 0, 0.5], ["Sc", "9d", 0.5, 0, 0.5], ["Hf", "9e", 0.5, 0, 0], ["N", "6c", 0, 0, 0.2516], ["N", "18h", 0.1652, 0.8348, 0.5848]], "relaxed_in": "r²SCAN", "starting_structure": "a calculated one from the Alexandria database"}, "values": {"highest_mode_slope_cm-1_per_GPa": 3.5, "highest_mode_gruneisen_parameter": 1.33, "least_gruneisen_parameter_of_modes_from_50_cm-1": 1.21, "modes": [{"frequency_cm-1": 131, "symmetry": "A1u", "allowed_in": "neither Raman nor infrared", "gruneisen_parameter": 2.0, "slope_cm-1_per_GPa": 1.1, "kinetic_energy_and_motion": "Hf 97%"}, {"frequency_cm-1": 135, "symmetry": "Eu", "allowed_in": "infrared", "gruneisen_parameter": 1.9, "slope_cm-1_per_GPa": 1.1, "kinetic_energy_and_motion": "Hf 95%"}, {"frequency_cm-1": 157, "symmetry": "Eu", "allowed_in": "infrared", "gruneisen_parameter": 1.9, "slope_cm-1_per_GPa": 1.2, "kinetic_energy_and_motion": "Hf 84%"}, {"frequency_cm-1": 183, "symmetry": "Eu", "allowed_in": "infrared", "gruneisen_parameter": 1.99, "slope_cm-1_per_GPa": 1.5, "kinetic_energy_and_motion": "Sc 57%, Hf 38%"}, {"frequency_cm-1": 190, "symmetry": "A2u", "allowed_in": "infrared", "gruneisen_parameter": 1.86, "slope_cm-1_per_GPa": 1.5, "kinetic_energy_and_motion": "Hf 71%, Sc 28%"}, {"frequency_cm-1": 217, "symmetry": "A2u", "allowed_in": "infrared", "gruneisen_parameter": 1.4, "slope_cm-1_per_GPa": 1.3, "kinetic_energy_and_motion": "Sc 60%, Hf 36%"}, {"frequency_cm-1": 246, "symmetry": "Eu", "allowed_in": "infrared", "gruneisen_parameter": 1.75, "slope_cm-1_per_GPa": 1.8, "kinetic_energy_and_motion": "Sc 96%"}, {"frequency_cm-1": 253, "symmetry": "A1u", "allowed_in": "neither Raman nor infrared", "gruneisen_parameter": 1.68, "slope_cm-1_per_GPa": 1.8, "kinetic_energy_and_motion": "Sc 96%"}, {"frequency_cm-1": 271, "symmetry": "Eu", "allowed_in": "infrared", "gruneisen_parameter": 1.53, "slope_cm-1_per_GPa": 1.8, "kinetic_energy_and_motion": "Sc 96%"}, {"frequency_cm-1": 301, "symmetry": "A2u", "allowed_in": "infrared", "gruneisen_parameter": 1.76, "slope_cm-1_per_GPa": 2.2, "kinetic_energy_and_motion": "Sc 90%"}, {"frequency_cm-1": 307, "symmetry": "Eu", "allowed_in": "infrared", "gruneisen_parameter": 1.99, "slope_cm-1_per_GPa": 2.6, "kinetic_energy_and_motion": "Sc 92%"}, {"frequency_cm-1": 361, "symmetry": "A2u", "allowed_in": "infrared", "gruneisen_parameter": 1.41, "slope_cm-1_per_GPa": 2.2, "kinetic_energy_and_motion": "Sc 84%"}, {"frequency_cm-1": 383, "symmetry": "Eu", "allowed_in": "infrared", "gruneisen_parameter": 1.38, "slope_cm-1_per_GPa": 2.2, "kinetic_energy_and_motion": "Sc 92%"}, {"frequency_cm-1": 384, "symmetry": "A2u", "allowed_in": "infrared", "gruneisen_parameter": 1.44, "slope_cm-1_per_GPa": 2.3, "kinetic_energy_and_motion": "Sc 92%"}, {"frequency_cm-1": 467, "symmetry": "Eu", "allowed_in": "infrared", "gruneisen_parameter": 1.94, "slope_cm-1_per_GPa": 3.8, "kinetic_energy_and_motion": "N 82%, Sc 16%; stretches Sc–N"}, {"frequency_cm-1": 469, "symmetry": "A2u", "allowed_in": "infrared", "gruneisen_parameter": 1.93, "slope_cm-1_per_GPa": 3.8, "kinetic_energy_and_motion": "N 82%, Sc 16%; stretches Sc–N"}, {"frequency_cm-1": 479, "symmetry": "Eg", "allowed_in": "Raman", "gruneisen_parameter": 1.53, "slope_cm-1_per_GPa": 3.1, "kinetic_energy_and_motion": "N 100%; stretches Sc–N"}, {"frequency_cm-1": 480, "symmetry": "A1u", "allowed_in": "neither Raman nor infrared", "gruneisen_parameter": 1.74, "slope_cm-1_per_GPa": 3.5, "kinetic_energy_and_motion": "N 99%; stretches Hf–N and Sc–N"}, {"frequency_cm-1": 484, "symmetry": "Eu", "allowed_in": "infrared", "gruneisen_parameter": 1.69, "slope_cm-1_per_GPa": 3.5, "kinetic_energy_and_motion": "N 99%; stretches Hf–N and Sc–N"}, {"frequency_cm-1": 488, "symmetry": "Eu", "allowed_in": "infrared", "gruneisen_parameter": 1.66, "slope_cm-1_per_GPa": 3.4, "kinetic_energy_and_motion": "N 96%; stretches Sc–N"}, {"frequency_cm-1": 490, "symmetry": "A2u", "allowed_in": "infrared", "gruneisen_parameter": 1.64, "slope_cm-1_per_GPa": 3.4, "kinetic_energy_and_motion": "N 97%; stretches Sc–N"}, {"frequency_cm-1": 502, "symmetry": "Eg", "allowed_in": "Raman", "gruneisen_parameter": 1.68, "slope_cm-1_per_GPa": 3.6, "kinetic_energy_and_motion": "N 100%; stretches Hf–N and Sc–N"}, {"frequency_cm-1": 503, "symmetry": "A2g", "allowed_in": "neither Raman nor infrared", "gruneisen_parameter": 1.69, "slope_cm-1_per_GPa": 3.6, "kinetic_energy_and_motion": "N 100%; stretches Hf–N and Sc–N"}, {"frequency_cm-1": 512, "symmetry": "A1g", "allowed_in": "Raman", "gruneisen_parameter": 1.62, "slope_cm-1_per_GPa": 3.5, "kinetic_energy_and_motion": "N 100%; stretches Hf–N and Sc–N"}, {"frequency_cm-1": 513, "symmetry": "Eg", "allowed_in": "Raman", "gruneisen_parameter": 1.61, "slope_cm-1_per_GPa": 3.5, "kinetic_energy_and_motion": "N 100%; stretches Hf–N and Sc–N"}, {"frequency_cm-1": 529, "symmetry": "Eu", "allowed_in": "infrared", "gruneisen_parameter": 1.26, "slope_cm-1_per_GPa": 2.8, "kinetic_energy_and_motion": "N 99%; stretches Sc–N and Hf–N"}, {"frequency_cm-1": 533, "symmetry": "A2u", "allowed_in": "infrared", "gruneisen_parameter": 1.21, "slope_cm-1_per_GPa": 2.7, "kinetic_energy_and_motion": "N 98%"}, {"frequency_cm-1": 603, "symmetry": "A1g", "allowed_in": "Raman", "gruneisen_parameter": 1.21, "slope_cm-1_per_GPa": 3.1, "kinetic_energy_and_motion": "N 100%; stretches Sc–N"}, {"frequency_cm-1": 618, "symmetry": "Eg", "allowed_in": "Raman", "gruneisen_parameter": 1.33, "slope_cm-1_per_GPa": 3.5, "kinetic_energy_and_motion": "N 100%; stretches Hf–N and Sc–N"}, {"frequency_cm-1": 618, "symmetry": "A1g", "allowed_in": "Raman", "gruneisen_parameter": 1.33, "slope_cm-1_per_GPa": 3.5, "kinetic_energy_and_motion": "N 100%; stretches Hf–N and Sc–N"}], "bulk_modulus_GPa": 236, "percent_change_of_axes_for_1_percent_of_volume": {"a": 0.33, "c": 0.33}}, "ground_state": {"method": "r²SCAN", "program": "dft", "energy_above_hull_meV_per_atom": 0, "magnetic_order": "none"}, "notes_on_the_results": {"notes": ["If it's really a metal, free electrons largely hide the infrared lines.", "A separate calculation of its harmonic spectrum, by frozen waves, found no imaginary mode at its own wavevectors."]}, "run_times": {"this_property": ["r²SCAN relaxation in a fixed cell, 5 runs (16 atoms, 8×8×8 k-mesh): from 12 s to 37 s (both of those: 3 steps) on 16 vCPUs, summing to 1.8 min.", "r²SCAN DFPT Γ-point phonons with their ground state, 3 runs (16 atoms, 8×8×8 k-mesh): 23 to 72 min each on 16 vCPUs, summing to 2.7 h.", "Together these used 43 vCPU-hours."]}}